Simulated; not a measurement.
{"formula": "Tl2Sc2TeS6", "space_group": "C2/m", "property": "orbital make-up of the electronic states", "method": {"name": "r²SCAN+rVV10, with Löwdin's projections of the states", "program": "our DFT code", "known_error": "In our tests on 61 crystals, our DFT code and VASP agreed within 0.05 eV on a centre and 1 point on a share nine times in ten, but another choice of orbitals often changes a share by 10 to 60% of itself, and typically moves a centre by 0.1 eV, or by 0.3 for an early metal's d and 0.7 for a metal's p."}, "notes": ["Our DFT code projects the states on free atoms' orbitals, made orthogonal by Löwdin's method, and our own script averages over energy, so counts and shares are approximate.", "A shell's centre is the mean energy of the middle 80% of its filled states, over all its element's atoms, and its marks are the means around their 10% and 90% points. Its count includes its share of the bonds, so a formally empty shell has one too.", "Energies are from the valence-band top, and states are counted down to −17 eV. A shell may have gaps between its marks, so its centre is a mean and needn't be a level. Weight in a distant band can pull a mark far out, and the centre too.", "The shares of the highest filled and the lowest empty state are means over any states that are degenerate with them. Those within 0.3 eV can differ, since a flatter band nearby can outweigh that state.", "The rest of the states lies in shells that aren't named, such as most elements' outer s, or in no orbital, as between the atoms. Most metals' empty p shells aren't projected on, so their neighbours' counts and shares take in part of that weight.", "The d shell of Sc is wide enough to take in part of the neighbours' states, so its weight in the filled states can be too high.", "These states are calculated without spin–orbit coupling, which would split Te 5p and Tl 6p.", "The remaining notes are on the crystal's structure and ground state.", "The gap in r²SCAN+rVV10 is typically 20 to 30% too narrow, by our tests.", "With spin–orbit coupling a gap in r²SCAN+rVV10 is usually too narrow, so it needn't be nearer the real one than the gap without."], "structure": {"cell": {"a": 6.553, "b": 11.343, "c": 7.774, "beta": 106.49}, "sites": [["Tl", "4g", 0, 0.1669, 0], ["Sc", "4h", 0, 0.3323, 0.5], ["Te", "2c", 0, 0, 0.5], ["S", "4i", 0.2757, 0, 0.3079], ["S", "8j", 0.2352, 0.1687, 0.6926]], "relaxed_in": "r²SCAN+rVV10", "starting_structure": "a calculated one from the Alexandria database"}, "values": {"filled_shells": {"Tl 6s": {"electrons_per_atom": 1.9, "centre_eV": -4.37, "lower_mark_eV": -6.0, "upper_mark_eV": -1.0}, "Tl 6p": {"electrons_per_atom": 0.9, "centre_eV": null, "lower_mark_eV": null, "upper_mark_eV": -1.6}, "Sc 3d": {"electrons_per_atom": 1.6, "centre_eV": null, "lower_mark_eV": null, "upper_mark_eV": -1.0}, "Te 5s": {"electrons_per_atom": 1.9, "centre_eV": -11.19, "lower_mark_eV": -14.7, "upper_mark_eV": -1.3}, "Te 5p": {"electrons_per_atom": 2.9, "centre_eV": null, "lower_mark_eV": null, "upper_mark_eV": -3.4}, "S 3p": {"electrons_per_atom": 4.7, "centre_eV": -2.48, "lower_mark_eV": -5.0, "upper_mark_eV": -1.0}}, "shares_within_0.3_eV_of_the_valence_band_top_percent": {"S 3p": 72, "Tl 6s": 11, "Te 5s": 7, "Sc 3d": 7, "Tl 6p": 2, "the rest": 2}, "shares_within_0.3_eV_of_the_conduction_band_bottom_percent": {"Tl 6p": 37, "Te 5p": 24, "Sc 3d": 16, "S 3p": 11, "the rest": 11}, "shares_of_the_highest_filled_state_percent": {"S 3p": 76, "Tl 6s": 19, "Te 5p": 1, "Tl 6p": 1, "Sc 3d": 1, "the rest": 2}, "shares_of_the_lowest_empty_state_percent": {"Tl 6p": 43, "Te 5p": 24, "Sc 3d": 15, "S 3p": 7, "the rest": 11}}, "ground_state": {"method": "r²SCAN+rVV10", "program": "our DFT code", "energy_above_hull_meV_per_atom": 19, "magnetic_order": "none"}, "notes_on_the_results": {"notes": ["Part of Tl 6p lies far down, among the s bands, which pull its lower mark down to −12.8 eV, and can pull its centre too, which comes out at −5.10 eV, so neither is given as a value.", "Part of Sc 3d lies far down, among the s bands, which pull its lower mark down to −9.8 eV, and can pull its centre too, which comes out at −2.89 eV, so neither is given as a value.", "Part of Te 5p lies far down, among the s bands, which pull its lower mark down to −12.6 eV, and can pull its centre too, which comes out at −5.71 eV, so neither is given as a value."]}, "run_times": {"this_property": ["Our DFT code, r²SCAN+rVV10 single point with density of states (11 atoms, 100 k-points, 800-point k-mesh for the density of states): 56 s on 16 vCPUs (Intel Xeon)."]}}